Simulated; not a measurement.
{"formula": "Ba2PdSn", "space_group": "R3m", "property": "magnetic moments under pressure", "method": {"name": "r²SCAN+rVV10, from cells of slightly less and more volume with the shape and atoms relaxed, at 0 K", "program": "dft", "known_error": "In our tests of r²SCAN on three strongly magnetic metals, the net moment's fall with pressure was within 12% of the measured one in two of them, but three times too small in YFe₂, and in 29 crystals whose d ln m/d ln V was 1 or more, another meta-GGA found no magnetic order in half, and typically differed by a factor of two in the rest."}, "notes": ["Its molecules, chains or layers are only weakly bound to one another, so the modulus, and any slope per GPa, is rough.", "The values leave out spin–orbit coupling."], "caution": "The crystal's structure or ground state is in some doubt; see the notes after the results.", "values": {"log_moment_slope_with_log_volume": -6.41, "hydrostatic_bulk_modulus_GPa": 11.6}, "structure": {"cell": {"a": 4.73, "c": 26.259}, "sites": [["Ba", "3a", 0, 0, 0], ["Ba", "3a", 0, 0, 0.1623], ["Pd", "3a", 0, 0, 0.4142], ["Sn", "3a", 0, 0, 0.7481]], "relaxed_in": "r²SCAN+rVV10", "starting_structure": "a calculated one from the Alexandria database"}, "ground_state": {"method": "r²SCAN+rVV10", "program": "dft", "energy_above_hull_meV_per_atom": 126, "magnetic_order": "ferromagnetic", "kind_of_order_is_decided_in_this_method": false}, "notes_on_the_results": {"notes": ["With 2% less and more volume (steps of 0.02 in ln V), and the shape and atoms relaxed, in the same magnetic order, the pressure changes by +0.25 and −0.22 GPa, which is a bulk modulus of 11.6 GPa. Each 1% of volume changes a by 0.15% and c by 0.71%.", "The integral of the spin density's size, which is 0.11 μB per atom, changes by +11.83% when squeezed and by −13.83% when stretched, so d ln m/d ln V is −6.41. The net moment changes by +0.043 and −0.053 μB per formula unit.", "The remaining notes are on the crystal's structure and ground state.", "The magnetic order is undecided, since no order with opposed spins was tried. DFT often gives a metal weak moments that the real one lacks, so this one's may not be real."]}, "run_times": {"this_property": ["r²SCAN+rVV10 relaxation in a fixed cell, 5 runs (4 atoms, 1,372 k-points, spin-polarised): from 55 s (1 step) to 2.6 min (4 steps) on 16 vCPUs (Intel Xeon), summing to 7.7 min."]}}